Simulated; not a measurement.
{"formula": "Gd3Y13O24", "space_group": "C2", "property": "dielectric response", "method": {"name": "r²SCAN finite displacements for the vibrations and the Born charges, by forces and Berry phases, and HSE06 perturbation theory for the electronic permittivity, at 0 K, in its magnetic order", "program": "dft", "known_error": "In our tests of this method on magnetic insulators in which HSE06 gave a value, most of them with a U, the electronic permittivity was typically 5% from the measured one (12 crystals, whose mean errors reached 10%), and the static one typically 7% (15, many measured at room temperature, whose mean errors reached 21%)."}, "notes": ["Perturbation theory here doesn't take r²SCAN with spin, so the electronic permittivity is HSE06's, on the same structure.", "The indices and the reflectance, at normal incidence, hold well below the gap and above the vibrations, and the polarisability is by Clausius and Mossotti's relation. A single permittivity is a mean over directions, and the single index and the reflectance follow from the mean electronic permittivity. The principal indices are listed lowest first, and the birefringence is their spread.", "Tensors have x along a and y in the plane of a and b, and a Born tensor is that of the atom at its site's listed position, with a row for each direction of the field. An element's sites are numbered in the structure's order.", "The listed frequencies are harmonic, at Γ and transverse, with each degenerate set given once. Stability away from Γ wasn't calculated.", "The static permittivity is for a cell that keeps its shape, so it leaves out any part from a piezoelectric strain.", "The remaining notes are on the crystal's structure and ground state.", "The gap in r²SCAN is typically 20 to 30% too narrow, by our tests.", "r²SCAN can choose the wrong magnetic order, or give one to a crystal that really has none."], "caution": "The crystal's structure or ground state is in some doubt; see the notes after the results.", "values": {"static_permittivity": 12.8, "electronic_permittivity": 3.54, "ionic_permittivity": 9.26, "refractive_index": 1.88, "principal_refractive_indices": [1.882, 1.883, 1.883], "birefringence": 0.001, "reflectance_below_the_gap": 0.094, "electronic_polarisability_Å3_per_formula_unit": 66.1, "static_permittivity_tensor": [[12.7, 0, 0], [0, 12.9, 0], [0, 0, 12.8]], "electronic_permittivity_tensor": [[3.54, 0, 0], [0, 3.55, 0], [0, 0, 3.55]], "born_charges_e": [{"site": "Gd1", "mean": 3.71, "tensor": [[3.45, 0, -0.21], [0, 3.54, 0], [-0.15, 0, 4.14]]}, {"site": "Gd2", "mean": 3.71, "tensor": [[3.6, -0.29, -0.01], [-0.3, 3.96, 0.3], [-0.02, 0.26, 3.56]]}, {"site": "Y1", "mean": 3.63, "tensor": [[4.11, 0, -0.14], [0, 3.44, 0], [-0.19, 0, 3.32]]}, {"site": "Y2", "mean": 3.63, "tensor": [[4.04, 0, -0.14], [0, 3.47, 0], [-0.19, 0, 3.39]]}, {"site": "Y3", "mean": 3.63, "tensor": [[3.32, 0, -0.18], [0, 3.44, 0], [-0.14, 0, 4.12]]}, {"site": "Y4", "mean": 3.79, "tensor": [[4.22, 0.02, 0], [-0.04, 3.81, -0.64], [0.03, -0.61, 3.33]]}, {"site": "Y5", "mean": 3.78, "tensor": [[3.32, 0.64, 0.03], [0.65, 3.8, -0.01], [-0.02, -0.05, 4.22]]}, {"site": "Y6", "mean": 3.63, "tensor": [[3.5, 0.24, -0.03], [0.26, 3.84, -0.26], [-0.04, -0.24, 3.54]]}, {"site": "Y7", "mean": 3.64, "tensor": [[3.68, 0.26, 0.19], [0.24, 3.54, 0.25], [0.2, 0.24, 3.69]]}, {"site": "Y8", "mean": 3.64, "tensor": [[3.66, 0.28, 0.17], [0.25, 3.59, 0.24], [0.17, 0.28, 3.66]]}, {"site": "O1", "mean": -2.46, "tensor": [[-2.26, -0.01, -0.01], [0.02, -2.7, 0.19], [-0.04, 0.3, -2.42]]}, {"site": "O2", "mean": -2.46, "tensor": [[-2.42, -0.28, -0.04], [-0.18, -2.7, -0.03], [0, 0.01, -2.24]]}, {"site": "O3", "mean": -2.44, "tensor": [[-2.35, 0.33, -0.04], [0.24, -2.68, 0.02], [0, -0.02, -2.3]]}, {"site": "O4", "mean": -2.46, "tensor": [[-2.28, 0.03, 0], [-0.01, -2.73, -0.31], [-0.05, -0.4, -2.39]]}, {"site": "O5", "mean": -2.46, "tensor": [[-2.3, 0.12, -0.17], [0.16, -2.31, 0.27], [-0.2, 0.17, -2.78]]}, {"site": "O6", "mean": -2.48, "tensor": [[-2.86, -0.12, -0.2], [-0.23, -2.31, -0.17], [-0.16, -0.13, -2.28]]}, {"site": "O7", "mean": -2.45, "tensor": [[-2.32, -0.1, -0.15], [-0.14, -2.29, -0.22], [-0.2, -0.15, -2.73]]}, {"site": "O8", "mean": -2.44, "tensor": [[-2.71, 0.13, -0.19], [0.22, -2.29, 0.15], [-0.15, 0.11, -2.33]]}, {"site": "O9", "mean": -2.45, "tensor": [[-2.31, -0.13, 0.15], [-0.19, -2.38, 0.18], [0.25, 0.17, -2.67]]}, {"site": "O10", "mean": -2.45, "tensor": [[-2.68, -0.17, 0.25], [-0.17, -2.37, 0.19], [0.15, 0.13, -2.31]]}, {"site": "O11", "mean": -2.45, "tensor": [[-2.28, 0.09, 0.15], [0.14, -2.36, -0.19], [0.24, -0.18, -2.72]]}, {"site": "O12", "mean": -2.46, "tensor": [[-2.69, 0.17, 0.24], [0.18, -2.36, -0.11], [0.15, -0.05, -2.33]]}], "infrared_active_frequencies_cm-1": [100, 105, 108, 112, 114, 114, 119, 119, 122, 126, 127, 129, 141, 146, 150, 152, 154, 154, 160, 161, 165, 170, 171, 177, 178, 179, 185, 186, 189, 192, 212, 215, 218, 222, 226, 229, 233, 233, 234, 234, 235, 237, 283, 283, 285, 287, 287, 289, 303, 308, 309, 309, 311, 312, 314, 316, 316, 318, 321, 321, 322, 322, 324, 339, 340, 342, 342, 343, 344, 347, 349, 353, 353, 355, 356, 370, 370, 372, 372, 373, 384, 385, 388, 389, 390, 402, 403, 404, 414, 426, 427, 427, 431, 444, 445, 447, 454, 456, 458, 471, 473, 474, 507, 523, 523, 525, 551, 552, 553, 558, 564, 566, 579, 581, 585, 586, 588], "permittivity_that_each_adds": [0.0, 0.0, 0.0, 0.0, 0.0, 0.0, 0.01, 0.01, 0.0, 0.0, 0.0, 0.0, 0.03, 0.0, 0.0, 0.0, 0.0, 0.01, 0.01, 0.0, 0.01, 0.01, 0.01, 0.02, 0.02, 0.0, 0.01, 0.0, 0.0, 0.0, 0.0, 0.03, 0.01, 0.03, 0.01, 0.0, 0.0, 0.04, 0.05, 0.04, 0.01, 0.0, 0.53, 0.13, 0.67, 0.71, 1.13, 0.49, 0.04, 0.01, 0.05, 0.42, 0.27, 0.01, 0.3, 0.01, 0.02, 0.01, 0.08, 0.4, 0.21, 0.45, 0.0, 0.0, 0.05, 0.01, 0.0, 0.01, 0.0, 0.0, 0.0, 0.84, 0.01, 0.91, 0.86, 0.01, 0.0, 0.0, 0.0, 0.0, 0.0, 0.0, 0.0, 0.0, 0.0, 0.02, 0.02, 0.02, 0.0, 0.0, 0.0, 0.0, 0.0, 0.01, 0.01, 0.02, 0.0, 0.0, 0.0, 0.0, 0.0, 0.0, 0.0, 0.0, 0.0, 0.0, 0.03, 0.03, 0.03, 0.0, 0.0, 0.0, 0.0, 0.0, 0.0, 0.0, 0.0], "other_optical_frequencies_cm-1": [], "highest_polar_longitudinal_frequency_cm-1": 626}, "structure": {"cell": {"a": 15.044, "b": 10.648, "c": 10.641, "beta": 134.94}, "sites": [["Gd", "2a", 0, 0, 0], ["Gd", "4c", 0.2178, 0.5314, 0.968], ["Y", "2a", 0, 0.4981, 0], ["Y", "2b", 0, 0.064, 0.5], ["Y", "2b", 0, 0.5648, 0.5], ["Y", "4c", 0.0017, 0.2825, 0.253], ["Y", "4c", 0.0014, 0.7808, 0.251], ["Y", "4c", 0.2179, 0.0319, 0.4684], ["Y", "4c", 0.2495, 0.7822, 0.7164], ["Y", "4c", 0.2497, 0.281, 0.7818], ["O", "4c", 0.0979, 0.411, 0.7054], ["O", "4c", 0.0978, 0.6519, 0.99], ["O", "4c", 0.0983, 0.9116, 0.4887], ["O", "4c", 0.1, 0.1533, 0.2111], ["O", "4c", 0.1281, 0.1422, 0.7789], ["O", "4c", 0.1291, 0.9189, 0.9773], ["O", "4c", 0.1302, 0.423, 0.2818], ["O", "4c", 0.13, 0.6408, 0.4784], ["O", "4c", 0.1387, 0.3776, 0.0193], ["O", "4c", 0.1389, 0.6848, 0.7581], ["O", "4c", 0.1411, 0.1825, 0.5215], ["O", "4c", 0.1432, 0.8797, 0.2647]], "relaxed_in": "r²SCAN", "starting_structure": "a calculated one from the Materials Project"}, "ground_state": {"method": "r²SCAN", "program": "dft", "energy_above_hull_meV_per_atom": 1, "magnetic_order": "ferrimagnetic", "kind_of_order_is_decided_in_this_method": false}, "notes_on_the_results": {"notes": ["Of the 9.26 that the ions add to the mean permittivity, 1.13 comes from the vibration at 287 cm⁻¹ (kinetic energy 75% O and 23% Y), 0.91 from that at 355 cm⁻¹ (89% O and 10% Y) and 0.86 from that at 356 cm⁻¹ (89% O and 10% Y). The lowest vibration that adds 0.1 or more is at 283 cm⁻¹ (57% Y and 35% O), and adds 0.53. The polar vibrations' mean frequency, weighted by what each adds and taken over inverse squares, is 308 cm⁻¹. That leaves out those under 170 cm⁻¹, which together add only 0.10.", "The lowest optical vibration's kinetic energy is 67% Gd and 27% Y, and the highest one's 96% O.", "For comparison, the crystal was relaxed again and calculated wholly in PBEsol. Its volume there is 2.0% smaller. That gives a mean electronic permittivity of 4.17 and a static one of 13.8, with the lowest vibration at 99 cm⁻¹. That relaxation, and any run in PBEsol with phonons or Berry phases, count in this record's times, but not in its values.", "The remaining notes are on the crystal's structure and ground state.", "The magnetic order is undecided, since the lowest states are too close to rank with confidence."]}, "run_times": {"this_property": ["r²SCAN finite-difference Γ-point phonons with their ground state (40 atoms, 24 k-points, spin-polarised): 83 min on 16 vCPUs (AMD EPYC).", "r²SCAN single point with Berry-phase polarisation, 121 runs (40 atoms, 3×3×3 k-mesh, spin-polarised): 4.4 to 14 min each on 16 vCPUs, summing to 12 h.", "HSE06 single point (40 atoms, 4 k-points, spin-polarised): 74 s on 16 vCPUs (AMD EPYC).", "HSE06 DFPT permittivity and Born charges with their ground state (40 atoms, 4 k-points, spin-polarised): 16 min on 32 vCPUs (AMD EPYC).", "PBEsol single point, 2 runs (40 atoms, spin-polarised): 36 s (24 k-points) and 53 s (4×4×4 k-mesh) on 16 vCPUs (AMD EPYC).", "PBEsol relaxation (40 atoms, 24 k-points, spin-polarised, 6 steps): 59 s on 16 vCPUs (AMD EPYC).", "PBEsol single point with band energies, 3 runs (40 atoms, 4×4×4 k-mesh, spin-polarised): from 92 s (bands at 17 k-points) to 2.4 min (bands at 69 k-points) on 16 vCPUs (AMD EPYC), summing to 5.5 min.", "PBEsol DFPT Γ-point phonons, permittivity and Born charges with their ground state (40 atoms, 24 k-points, 64-point k-mesh for the field's response in a reduced basis, spin-polarised): 2.5 h on 16 vCPUs (AMD EPYC).", "Together these used 260 vCPU-hours."]}}